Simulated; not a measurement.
{"film": "amorphous In–Ga–Zn oxide (In:Ga:Zn = 1:2:1)", "defect": "none", "method": "Plane-wave PAW DFT in VASP 6.6.1, with the potentials In_d, Ga_d_GW, Zn, O and H, at 450 eV, in a periodic amorphous cell of about 72 metal atoms, made self-consistent at the one k-point (¼, ¼, ¼). Each run begins with a rough one in PBEsol, which in a charged cell gives a BRMIX warning, as it starts from neutral atoms. Every run is a single point at a structure that r²SCAN relaxed in our DFT code, in a cell that a learned potential had quenched. r²SCAN and LAK are meta-GGAs, and HSE06 is a screened hybrid. A quadrupole coupling, as NMR sees it, is C_Q = eQV_zz/h, where V_zz is the largest principal value in size of the electric field gradient at the nucleus, with the atoms at rest and no spin. η is that tensor's asymmetry, from 0 to 1, and near 1 the sign of C_Q means little. Q is 2.85783 for ²H, −25.58 for ¹⁷O, 772 for ¹¹⁵In, 107 for ⁷¹Ga and 122 for ⁶⁷Zn, in mb (Pyykkö, Mol. Phys. 116, 1328, 2018), the last good to 8%. The cores are frozen, so their polarisation is left out. Semicore r²SCAN frees the s and p shells under the metals' d shells, with their _sv_GW potentials at 520 eV. In, Ga and Zn count as bonded to O within 2.65, 2.35 and 2.5 Å, and to H within 2.45, 2.2 and 2.25, and H to O within 1.3.", "film's_making": "The film is modelled by 8 cubic, periodic and stoichiometric cells of 171 atoms, with no surface and no hydrogen of their own. A learned potential cooled each from a melt, at 10 K/ps from 1,900 to 700 K, at no pressure. r²SCAN relaxed the cells to zero pressure, though a cube keeps a shear stress of about 1 GPa, and aged them: it put a vacancy (neutral, and +2) or a proton at each O, or a hydride beside each metal atom, relaxed, undid that and relaxed again, and kept any form that was over 0.04 eV lower with no O–O or metal–metal bond. A wider search can still find lower ones. A sputtered or ALD film isn't made so, and its structure may differ.", "known_errors": "Against PySCF's r²SCAN with all electrons in 11 small molecules, the gradients at In, Ga and Zn were on average 10 to 12% too small with the usual potentials, and 2 to 4% with semicore ones, which free the next s and p shells. With either they were about 4% too small at O, and 3% too large at H. In four cells of amorphous InGaZnO₄, semicore potentials raised In's by 10%, Ga's by 9% and Zn's by 4%. No value here is corrected for that. In five defects' cells with the usual potentials, a cutoff of 600 eV or four k-points moved an element's in r²SCAN by under 1% on average. No larger cell was tried, and no second code has repeated a film.", "lab_check": "Against seven measured couplings of Zn, Ga and O in crystalline oxides and hydroxides, r²SCAN's median miss was 20%, which misses our bar of 15%, LAK's 20% and HSE06's 18%. r²SCAN's were 20 to 26% too small at three Ga, 43% at the one Zn, and up to 17% too large at three O. With semicore potentials, which we tried afterwards, its median miss was 18%. We found none at In or H, or in a film.", "series": "Quadrupole couplings: perfect cells of amorphous In–Ga–Zn oxide (In:Ga:Zn = 1:2:1)", "cell": {"name": "cell 7", "atoms": "In18 Ga36 Zn18 O99", "side_Å": 12.81, "film's_density_g/cm³": 5.66}, "¹¹⁵In": {"columns": "the atom (and its neighbours), its shortest and longest bonds in Å, C_Q in MHz in r²SCAN, LAK, HSE06 and semicore r²SCAN, and η in r²SCAN", "rows": ["0 (6 O) 2.08 2.49 311 309 326 344 0.91", "1 (6 O) 2.03 2.46 -246 -245 -259 -266 0.83", "2 (5 O) 2.05 2.54 -332 -329 -350 -366 0.82", "3 (6 O) 2.05 2.30 -204 -202 -217 -204 0.31", "4 (6 O) 2.06 2.34 218 215 230 237 0.79", "5 (7 O) 2.17 2.59 150 149 158 165 0.46", "6 (5 O) 2.08 2.27 -162 -160 -169 -178 0.88", "7 (6 O) 2.12 2.61 313 308 327 353 0.31", "8 (5 O) 2.15 2.22 -161 -158 -170 -168 0.83", "9 (6 O) 2.12 2.28 140 138 146 169 0.54", "10 (5 O) 2.07 2.19 262 -261 -277 288 1.00", "11 (6 O) 2.11 2.27 -124 -124 -130 -136 0.43", "12 (5 O) 2.06 2.30 233 231 246 249 0.27", "13 (6 O) 2.16 2.50 124 122 130 132 0.38", "14 (6 O) 2.11 2.38 171 169 181 181 0.90", "15 (5 O) 2.05 2.28 -84 -83 -88 -95 0.30", "16 (6 O) 2.14 2.29 -142 -141 -149 -150 0.57", "17 (6 O) 2.11 2.38 140 138 147 150 0.87"], "mean_size_of_C_Q_MHz": {"all": {"r²SCAN": 195, "LAK": 194, "HSE06": 206, "semicore r²SCAN": 213}, "the 6 with 5 O": {"r²SCAN": 205, "LAK": 204, "HSE06": 217, "semicore r²SCAN": 224}, "the 11 with 6 O": {"r²SCAN": 194, "LAK": 192, "HSE06": 204, "semicore r²SCAN": 211}}}, "⁷¹Ga": {"columns": "the atom (and its neighbours), its shortest and longest bonds in Å, C_Q in MHz in r²SCAN, LAK, HSE06 and semicore r²SCAN, and η in r²SCAN", "rows": ["18 (5 O) 1.87 2.01 -23.6 -23.8 -24.7 -26.0 0.47", "19 (4 O) 1.81 1.93 19.0 19.1 19.8 20.5 0.46", "20 (4 O) 1.82 1.88 -20.8 -20.8 -21.8 -22.3 0.75", "21 (5 O) 1.88 2.00 -9.5 -9.4 -9.5 -10.4 0.89", "22 (4 O) 1.82 1.87 10.6 10.6 11.1 11.2 0.53", "23 (5 O) 1.86 2.03 -15.0 -15.1 -15.5 -16.3 0.13", "24 (5 O) 1.89 1.97 -9.8 -9.8 -10.0 -10.7 0.63", "25 (4 O) 1.81 1.85 -18.2 -18.2 -18.9 -20.2 0.71", "26 (5 O) 1.85 2.14 -22.8 -23.0 -23.8 -24.8 0.82", "27 (5 O) 1.85 2.10 -11.3 -11.4 -11.6 -12.3 0.83", "28 (4 O) 1.82 1.93 19.5 19.7 20.1 21.3 0.74", "29 (4 O) 1.83 1.89 9.0 9.1 9.3 9.9 0.71", "30 (4 O) 1.82 1.93 -11.0 -11.0 -11.4 -12.1 0.28", "31 (4 O) 1.80 1.95 -20.5 -20.4 -21.2 -22.7 0.69", "32 (5 O) 1.85 2.15 -22.9 -23.1 -23.9 -25.2 0.88", "33 (4 O) 1.86 1.88 13.2 13.3 13.7 14.5 0.63", "34 (5 O) 1.88 2.04 8.4 8.4 8.7 9.4 0.90", "35 (5 O) 1.87 2.05 9.2 9.1 9.4 9.7 0.69", "36 (4 O) 1.82 1.88 18.3 18.3 19.2 19.6 0.14", "37 (5 O) 1.86 2.11 -20.9 -21.0 -21.6 -22.9 0.25", "38 (4 O) 1.81 1.89 19.5 19.5 20.2 22.1 0.64", "39 (4 O) 1.80 1.92 -18.3 -18.4 -19.2 -19.9 0.96", "40 (4 O) 1.82 1.87 10.0 9.9 10.2 11.3 0.28", "41 (4 O) 1.82 1.85 -11.7 -11.6 -12.3 -12.3 0.89", "42 (5 O) 1.83 2.28 16.1 16.4 16.8 17.1 0.85", "43 (5 O) 1.81 2.07 18.8 18.9 19.5 20.1 0.70", "44 (5 O) 1.87 2.08 -19.4 -19.7 -20.2 -20.8 0.21", "45 (5 O) 1.84 2.14 14.8 14.9 15.3 15.9 0.32", "46 (4 O) 1.81 1.92 -17.4 -17.3 -18.0 -18.7 0.97", "47 (4 O) 1.84 1.87 11.3 11.2 11.7 12.2 0.46", "48 (4 O) 1.81 1.88 8.7 8.8 8.9 9.8 0.77", "49 (4 O) 1.84 1.87 9.9 9.8 10.2 10.7 0.92", "50 (4 O) 1.82 1.86 11.9 11.7 12.1 12.9 0.42", "51 (5 O) 1.84 2.06 -13.9 -14.0 -14.5 -14.4 0.89", "52 (5 O) 1.83 2.15 -22.1 -22.3 -22.9 -23.7 0.68", "53 (4 O) 1.78 1.90 22.8 22.8 23.7 24.6 0.78"], "mean_size_of_C_Q_MHz": {"all": {"r²SCAN": 15.6, "LAK": 15.6, "HSE06": 16.1, "semicore r²SCAN": 16.9}, "the 20 with 4 O": {"r²SCAN": 15.1, "LAK": 15.1, "HSE06": 15.6, "semicore r²SCAN": 16.4}, "the 16 with 5 O": {"r²SCAN": 16.2, "LAK": 16.3, "HSE06": 16.7, "semicore r²SCAN": 17.5}}}, "⁶⁷Zn": {"columns": "the atom (and its neighbours), its shortest and longest bonds in Å, C_Q in MHz in r²SCAN, LAK, HSE06 and semicore r²SCAN, and η in r²SCAN", "rows": ["54 (4 O) 1.89 2.09 -27.3 -27.5 -28.6 -26.1 0.50", "55 (4 O) 1.88 2.17 -36.7 -37.1 -38.4 -38.0 0.12", "56 (6 O) 1.99 2.36 -21.4 -21.9 -22.0 -22.1 0.44", "57 (5 O) 1.88 2.36 -22.1 -22.5 -22.9 -21.6 0.64", "58 (4 O) 1.87 2.06 -20.2 -20.4 -21.0 -21.1 0.78", "59 (4 O) 1.89 2.00 38.5 39.1 38.7 40.2 0.41", "60 (4 O) 1.94 2.08 22.3 22.7 -23.1 -22.9 0.99", "61 (4 O) 1.93 2.11 21.7 21.9 22.0 21.8 0.67", "62 (4 O) 1.94 2.08 14.9 15.2 15.3 15.0 0.41", "63 (4 O) 1.93 1.98 -15.2 -15.4 -15.9 -14.3 0.76", "64 (4 O) 1.94 2.06 17.2 17.7 17.9 17.9 0.71", "65 (4 O) 2.00 2.05 10.1 10.3 10.2 10.8 0.29", "66 (4 O) 1.93 2.03 17.1 17.3 17.5 17.9 0.80", "67 (4 O) 1.92 2.09 -22.5 -22.7 -23.4 -23.5 0.69", "68 (4 O) 1.89 2.11 23.6 24.3 24.2 24.3 0.93", "69 (4 O) 1.93 1.98 10.3 10.8 10.5 10.4 0.58", "70 (4 O) 1.90 2.17 27.9 28.5 28.5 27.3 0.22", "71 (5 O) 1.93 2.30 20.9 21.2 21.2 20.9 0.53"], "mean_size_of_C_Q_MHz": {"all": {"r²SCAN": 21.7, "LAK": 22.0, "HSE06": 22.3, "semicore r²SCAN": 22.0}, "the 15 with 4 O": {"r²SCAN": 21.7, "LAK": 22.1, "HSE06": 22.4, "semicore r²SCAN": 22.1}}}, "¹⁷O": {"columns": "the atom (and its neighbours), its shortest and longest bonds in Å, C_Q in MHz in r²SCAN, LAK, HSE06 and semicore r²SCAN, and η in r²SCAN", "rows": ["72 (Ga2Zn) 1.87 1.93 4.82 4.63 4.92 4.83 0.59", "73 (InGa3) 2.03 2.15 2.38 2.22 2.51 2.38 0.42", "74 (InGa2) 1.86 2.25 5.66 5.32 5.88 5.67 0.51", "75 (In3Ga) 2.07 2.19 2.28 2.18 2.37 2.28 0.78", "76 (In2Ga) 1.87 2.17 5.96 5.68 6.14 5.96 0.12", "77 (InGa2Zn) 1.93 2.30 1.06 0.99 1.16 1.08 0.56", "78 (InZn3) 1.92 2.18 -2.51 -2.36 -2.57 -2.51 0.34", "79 (Ga3) 1.84 1.90 5.25 4.93 5.43 5.27 0.26", "80 (GaZn3) 1.87 2.06 -2.77 -2.67 -2.86 -2.78 0.54", "81 (Ga2Zn) 1.87 1.96 5.18 4.93 5.34 5.18 0.93", "82 (In2Ga2) 1.83 2.50 -3.33 -3.13 -3.46 -3.34 0.83", "83 (InGa2) 1.85 2.16 5.75 5.38 5.97 5.76 0.38", "84 (InGa2Zn) 1.94 2.27 1.23 1.15 1.22 1.22 0.09", "85 (Ga2Zn) 1.82 1.93 4.79 4.42 5.02 4.81 0.77", "86 (Ga2Zn) 1.85 1.89 5.12 4.79 5.29 5.14 0.60", "87 (In2GaZn) 1.92 2.54 -2.63 -2.48 -2.77 -2.64 0.60", "88 (In4Ga) 2.10 2.61 1.94 1.96 1.92 1.92 0.32", "89 (In2Ga) 1.82 2.16 5.34 4.95 5.59 5.34 0.46", "90 (In2Ga) 1.80 2.25 6.15 5.71 6.41 6.17 0.44", "91 (InGaZn) 1.88 2.15 3.92 -3.79 4.01 3.91 0.99", "92 (InGaZn2) 1.89 2.30 -3.42 -3.35 -3.47 -3.42 0.83", "93 (InGa2) 1.85 2.11 4.78 4.49 5.00 4.79 0.75", "94 (In2Zn2) 2.00 2.26 -2.50 -2.38 -2.56 -2.48 0.39", "95 (Ga3Zn) 1.85 2.14 -2.32 -2.21 -2.45 -2.35 0.59", "96 (Ga2Zn) 1.78 1.89 4.75 4.39 4.95 4.76 0.67", "97 (InGa2) 1.85 2.22 5.61 5.31 5.78 5.62 0.54", "98 (Ga3) 1.82 2.04 6.17 5.82 6.35 6.18 0.24", "99 (In2GaZn) 1.95 2.24 -1.07 -1.03 -1.01 -1.04 0.80", "100 (InGa2Zn) 1.88 2.26 3.26 3.11 3.37 3.25 0.44", "101 (In2GaZn) 1.91 2.20 -2.47 -2.36 -2.54 -2.48 0.24", "102 (InGa2) 1.83 2.17 5.73 5.45 5.87 5.74 0.47", "103 (Ga3) 1.87 1.96 5.96 5.68 6.14 5.99 0.04", "104 (InGaZn) 1.84 2.08 3.85 3.65 3.95 3.85 0.44", "105 (Ga3Zn) 1.87 2.28 3.18 3.05 3.22 3.18 0.55", "106 (Ga2Zn2) 1.86 2.17 1.05 0.99 1.15 1.06 0.99", "107 (InGa3) 1.88 2.38 2.20 2.08 2.30 2.21 0.24", "108 (In3Ga) 1.89 2.49 -1.59 -1.54 -1.66 -1.59 0.72", "109 (InGa2) 1.84 2.18 4.77 4.35 5.01 4.78 0.82", "110 (InGaZn) 1.81 2.19 5.23 4.92 5.40 5.24 0.12", "111 (Ga3Zn) 1.85 2.36 2.79 2.57 2.93 2.80 0.26", "112 (In2Ga) 1.81 2.12 5.16 4.80 5.36 5.17 0.46", "113 (In2GaZn) 1.84 2.59 3.64 3.45 3.75 3.64 0.88", "114 (InGa2) 1.82 2.20 5.64 5.28 5.85 5.66 0.29", "115 (Ga3Zn) 1.86 2.24 3.41 3.25 3.47 3.42 0.22", "116 (InGaZn2) 1.88 2.18 2.67 2.59 2.73 2.66 0.83", "117 (Ga2Zn2) 1.83 2.36 3.62 3.37 3.77 3.62 0.91", "118 (InGa2Zn) 1.89 2.16 2.32 2.11 2.50 2.33 0.75", "119 (InGaZn) 1.81 2.11 5.23 4.94 5.41 5.23 0.47", "120 (InGaZn) 1.82 2.12 4.54 4.31 4.67 4.54 0.35", "121 (InGa2) 1.82 2.05 3.84 3.49 4.06 3.85 0.73", "122 (Ga3) 1.83 1.91 5.75 5.38 5.93 5.77 0.20", "123 (Ga2Zn) 1.83 1.90 5.83 5.52 5.98 5.84 0.45", "124 (In2Ga) 1.80 2.11 5.23 4.81 5.46 5.23 0.14", "125 (Ga2Zn) 1.88 1.95 5.57 5.24 5.70 5.58 0.52", "126 (InGa2) 1.85 2.13 4.47 4.23 4.64 4.48 0.80", "127 (In2Ga2) 1.88 2.30 -2.90 -2.82 -2.92 -2.90 0.39", "128 (In2Ga2) 1.97 2.46 -2.00 -1.87 -2.15 -2.02 0.52", "129 (GaZn3) 1.90 2.06 2.28 2.11 2.34 2.29 0.70", "130 (Ga2Zn) 1.84 1.98 3.81 3.55 3.97 3.81 0.77", "131 (InGaZn) 1.85 2.21 5.18 4.82 5.38 5.18 0.76", "132 (Ga2Zn) 1.84 1.99 5.61 5.26 5.79 5.62 0.41", "133 (In2Ga) 1.90 2.17 4.98 4.60 5.21 4.98 0.47", "134 (InGaZn) 1.81 2.25 5.78 5.39 5.99 5.79 0.24", "135 (In2Ga2) 2.01 2.34 -1.74 -1.66 -1.83 -1.73 0.92", "136 (InGa2Zn) 1.88 2.32 3.19 3.08 3.32 3.20 0.74", "137 (InGa2) 1.82 2.15 6.37 5.95 6.59 6.38 0.41", "138 (Ga2Zn) 1.86 2.02 3.58 3.33 3.73 3.59 0.90", "139 (In2GaZn) 2.01 2.23 -2.05 -1.96 -2.16 -2.05 0.83", "140 (In2GaZn) 1.94 2.38 -1.81 -1.72 -1.86 -1.81 0.84", "141 (InGaZn) 1.88 2.07 5.81 5.48 5.97 5.82 0.09", "142 (Ga3) 1.88 1.95 6.38 5.98 6.59 6.40 0.06", "143 (InGa2) 1.82 2.32 5.74 5.30 6.02 5.77 0.59", "144 (In3Zn) 2.08 2.19 4.49 4.14 4.73 4.48 0.27", "145 (InGaZn) 1.84 2.14 4.63 4.31 4.84 4.63 0.48", "146 (In2Ga) 1.83 2.12 5.02 4.52 5.33 5.03 0.44", "147 (Ga2Zn) 1.82 1.95 -4.90 -4.65 -5.08 -4.92 0.63", "148 (InGaZn) 1.84 2.07 -3.81 -3.55 -4.01 -3.81 0.76", "149 (Ga2Zn) 1.83 1.93 5.65 5.24 5.84 5.66 0.54", "150 (InGaZn) 1.89 2.05 5.06 4.78 5.21 5.07 0.46", "151 (InGa2) 1.81 2.13 5.88 5.55 6.05 5.89 0.39", "152 (In2Ga) 1.85 2.12 5.78 5.34 6.05 5.78 0.72", "153 (In2Zn2) 1.96 2.22 -1.88 -1.81 -1.98 -1.88 0.80", "154 (InGa2) 1.88 2.15 3.69 -3.52 3.79 3.70 0.97", "155 (Ga3) 1.85 1.92 4.76 4.49 4.95 4.78 0.37", "156 (Ga2Zn) 1.86 1.98 5.39 4.96 5.60 5.40 0.49", "157 (Ga3Zn) 1.89 2.15 3.22 3.12 3.30 3.23 0.70", "158 (InGaZn) 1.81 2.11 -3.63 -3.41 -3.79 -3.64 0.50", "159 (Ga2Zn) 1.84 2.33 5.06 4.84 5.23 5.08 0.57", "160 (InGaZn2) 1.93 2.28 3.47 3.29 3.62 3.46 0.16", "161 (In2GaZn) 1.89 2.32 2.84 2.76 2.88 2.82 0.59", "162 (Ga2Zn2) 1.93 2.15 -4.20 -4.13 -4.31 -4.21 0.21", "163 (InGaZn) 1.81 2.14 5.37 4.90 5.62 5.39 0.14", "164 (In2GaZn) 1.92 2.30 3.54 3.32 3.76 3.54 0.57", "165 (In2GaZn) 1.99 2.29 -2.67 -2.63 -2.71 -2.67 0.84", "166 (Ga2Zn) 1.82 1.93 5.43 5.01 5.61 5.45 0.39", "167 (In2GaZn) 1.92 2.18 -1.65 -1.65 1.69 -1.66 0.92", "168 (In2Zn) 1.97 2.12 -3.75 -3.48 -3.95 -3.75 0.82", "169 (InGaZn) 1.86 2.17 5.20 4.93 5.33 5.20 0.13", "170 (In2Ga) 1.83 2.16 5.54 5.18 5.76 5.55 0.21"], "mean_size_of_C_Q_MHz": {"all": {"r²SCAN": 4.07, "LAK": 3.83, "HSE06": 4.22, "semicore r²SCAN": 4.08}, "the 58 with 3 metals": {"r²SCAN": 5.13, "LAK": 4.81, "HSE06": 5.32, "semicore r²SCAN": 5.14}, "the 40 with 4 metals": {"r²SCAN": 2.59, "LAK": 2.47, "HSE06": 2.68, "semicore r²SCAN": 2.59}}}, "run_times": ["r²SCAN ground state, with core levels and field gradients, in VASP (171 atoms): 662 s on 16 vCPUs (AMD EPYC).", "LAK ground state, with core levels and field gradients, in VASP (171 atoms): 570 s on 16 vCPUs (AMD EPYC).", "HSE06 ground state, with core levels and field gradients, in VASP (171 atoms): 4,201 s on 16 vCPUs (Intel Xeon).", "semicore r²SCAN ground state, with core levels and field gradients, in VASP (171 atoms): 3,177 s on 16 vCPUs (AMD EPYC)."]}